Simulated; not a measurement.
{"formula": "TlCaTiCl6", "space_group": "C2/c", "property": "effective masses", "method": {"name": "r²SCAN+U+rVV10 without spin–orbit coupling or phonons, as the bare bands' conductivity masses, averaged over each edge's carriers at 300 K", "program": "The DFT code and BoltzTraP2 26.3.1"}, "notes": ["A carrier's mass is the harmonic mean over directions.", "The distance to the next band is the least at one k-point, among the states within 0.1 eV of the edge.", "A density-of-states mass is that of one band with both spins which would hold as many carriers.", "The moments are held in their order, which a real crystal may have lost at 300 K. Another order, even of nearly the same energy, can halve or double a heavy mass.", "These masses can depend strongly on the U, and with the same U two codes differed by a quarter in one of our tests. Real carriers in such a crystal may hop as small polarons, which are left out.", "Coordinates of k are in the reciprocal axes of the conventional cell.", "The remaining notes are on the crystal's structure and ground state.", "In our tests on five chlorides and bromides, the gap in r²SCAN with a U was up to 1.5 eV too narrow.", "r²SCAN+U+rVV10 can choose the wrong magnetic order, or give one to a crystal that really has none.", "A U can give moments to a compound with one d electron that really has none, as it does the metal SrVO₃, and VO₂, whose ions really pair.", "With a U, an order of the d orbitals can distort a crystal far more than it really does."], "caution": "Some of these results are doubtful; see the notes after them.", "values": {"electron_mass_mₑ": 6.5, "electron_masses_by_direction_mₑ": {"at 6° from [101]": 4.0, "at 30° from [10−1]": 8.1, "along b": 11}, "electron_density_of_states_mass_mₑ": 2.8, "effective_density_of_conduction_states_at_300_K_per_cm3": 1.2e+20, "conduction_bottom_at": "zone-boundary point k = (0, 1, 0)", "distance_to_the_next_conduction_band_of_its_spin_eV": 0.0, "distance_to_the_conduction_bottom_of_the_other_spin_eV": 0.62, "hole_mass_mₑ": 6.7, "hole_masses_by_direction_mₑ": {"at 14° from [10−1]": 3.4, "along b": 11, "at 21° from [101]": 15}, "hole_density_of_states_mass_mₑ": 5.8, "effective_density_of_valence_states_at_300_K_per_cm3": 3.5e+20, "valence_top_at": "zone-boundary point k = (0.5, 0.5, 0)", "distance_to_the_next_valence_band_of_its_spin_eV": 0.0, "distance_to_the_valence_top_of_the_other_spin_eV": 0.91}, "structure": {"cell": {"a": 6.825, "b": 11.694, "c": 13.176, "beta": 90.46}, "sites": [["Tl", "4a", 0, 0, 0], ["Ca", "4e", 0, 0.3322, 0.25], ["Ti", "4e", 0, 0.6681, 0.25], ["Cl", "8f", 0.1285, 0.4849, 0.859], ["Cl", "8f", 0.1653, 0.1954, 0.8599], ["Cl", "8f", 0.209, 0.1774, 0.3589]], "relaxed_in": "r²SCAN+U+rVV10 (U = 1.4 eV on Ti)", "starting_structure": "a calculated one from the Alexandria database"}, "ground_state": {"method": "r²SCAN+U+rVV10", "program": "dft", "energy_above_hull_meV_per_atom": 33, "magnetic_order": "ferromagnetic", "kind_of_order_is_decided_in_this_method": false}, "notes_on_the_results": {"notes": ["The remaining notes are on the crystal's structure and ground state.", "The crystal's relaxation began in space group P-31c with 18 atoms in the primitive cell, and didn't keep that symmetry.", "The magnetic order is undecided, since the lowest states are too close to rank with confidence.", "The gap depends on the order: in r²SCAN+U+rVV10 and on the same k-points, another state, with opposed spins and no net moment, has a gap that is 0.11 eV wider."], "on_the_method": {"known_error": "We have no test on magnets or on bands as narrow as its electrons' and holes', whose masses depend strongly on the functional and the U, and whose real carriers often hop as small polarons."}}, "run_times": {"this_property": ["r²SCAN+U+rVV10 single point with band energies, 5 runs (18 atoms, 75 k-points, spin-polarised): from 27 s (bands at 34 k-points) to 2.7 min (bands at 320 k-points) on 16 vCPUs (Intel Xeon), summing to 7.5 min.", "BoltzTraP2, band interpolation and Boltzmann transport (18 atoms, 6 bands, 306 irreducible k-points): 5 s on 4 vCPUs (AMD EPYC).", "Together these used 2.0 vCPU-hours."]}}